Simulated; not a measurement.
{"formula": "Sr2Ni4AlGe3", "space_group": "P-4m2", "property": "electric field gradients and quadrupole couplings", "method": {"name": "r²SCAN", "program": "our DFT code", "known_error": "In our tests on 74 crystals, 83 quadrupole couplings of various elements lay typically 10% from the measured ones, and within 25% four times in five, though small ones can be far off."}, "notes": ["The gradients are for atoms at rest. Vzz is the tensor's principal value of largest size. A coupling is the size of eQVzz/h, for the isotope's tabulated quadrupole moment Q (Stone, IAEA, INDC(NDS)-0833, 2021). A site's number counts its element's sites in the structure's order."], "caution": "Some of these results are doubtful; see the notes after them.", "structure": {"cell": {"a": 4.154, "c": 10.017}, "sites": [["Sr", "2g", 0, 0.5, 0.246], ["Ni", "1a", 0, 0, 0], ["Ni", "1b", 0.5, 0.5, 0], ["Ni", "2g", 0, 0.5, 0.629], ["Al", "1c", 0.5, 0.5, 0.5], ["Ge", "1d", 0, 0, 0.5], ["Ge", "2g", 0, 0.5, 0.8808]], "relaxed_in": "r²SCAN", "starting_structure": "a calculated one from the Alexandria database"}, "values": {"sites": {"Sr": {"Vzz_1e21_V_per_m2": 1.64, "asymmetry": 0.6, "isotope": "87Sr", "quadrupole_coupling_size_MHz": 12.1, "highest_NQR_line_MHz": 1.96}, "Ni1": {"Vzz_1e21_V_per_m2": 0.47, "asymmetry": 0.0, "isotope": "61Ni", "quadrupole_coupling_size_MHz": 1.86, "highest_NQR_line_MHz": 0.928}, "Ni2": {"Vzz_1e21_V_per_m2": 0.56, "asymmetry": 0.0, "isotope": "61Ni", "quadrupole_coupling_size_MHz": 2.18, "highest_NQR_line_MHz": 1.09}, "Ni3": {"Vzz_1e21_V_per_m2": 2.68, "asymmetry": 0.26, "isotope": "61Ni", "quadrupole_coupling_size_MHz": 10.5, "highest_NQR_line_MHz": 5.31}, "Al": {"Vzz_1e21_V_per_m2": -1.38, "asymmetry": 0.0, "Vzz_axis": "along c", "isotope": "27Al", "quadrupole_coupling_size_MHz": 4.9, "highest_NQR_line_MHz": 1.47}, "Ge1": {"Vzz_1e21_V_per_m2": -6.0, "asymmetry": 0.0, "isotope": "73Ge", "quadrupole_coupling_size_MHz": 28.4, "highest_NQR_line_MHz": 4.74}, "Ge2": {"Vzz_1e21_V_per_m2": 1.26, "asymmetry": 0.25, "isotope": "73Ge", "quadrupole_coupling_size_MHz": 5.98, "highest_NQR_line_MHz": 0.991}}}, "ground_state": {"method": "r²SCAN", "program": "our DFT code", "energy_above_hull_meV_per_atom": 91, "magnetic_order": "none"}, "notes_on_the_results": {"notes": ["By Löwdin's projections, Al's p orbital along the axis of Vzz holds 0.82 electrons, and the two across it 0.67 each on average. These counts move charge from anions to cations, so they compare only between sites with like neighbours, and to about 0.03 electron. In our tests an imbalance of under 0.2 electron followed the gradient poorly.", "The gradient at Ni1, Ni2 and Ni3 is less sure than the known error says. In our repeats of gradients over 0.3 × 10²¹ V/m² that passed our other checks, our DFT code's and VASP's sizes differed by over a quarter at 17 of 48 sites of Ni and 12 of 44 of Ir, against 4% of all others.", "At Sr, Ni1, Ni2, Ni3, Ge1 and Ge2, a coarser mesh of k-points may change the gradient by up to a quarter, or by 0.04 × 10²¹ V/m² where it is small."]}, "run_times": {"this_property": ["Our DFT code, r²SCAN single point with electric field gradients, 2 runs (10 atoms): 23 s (1,152 k-points) and 31 s (2,312 k-points) on 16 vCPUs.", "Our DFT code, r²SCAN single point (10 atoms, 576 k-points): 46 s on 4 vCPUs (AMD EPYC).", "Together these used 17 vCPU-minutes."]}}